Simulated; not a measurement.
{"formula": "Bi1.917Ir0.083Te3", "space_group": "R-3m", "property": "random alloy", "of": {"alloy": "(Bi1-xIrx)2Te3", "x": 0.042}, "method": {"name": "r²SCAN+rVV10 on a special quasirandom cell of 60 atoms, at 0 K and without the entropy of mixing; the gap is HSE06's without spin–orbit coupling, from that cell's highest filled level to its lowest empty one", "program": "The DFT code, and icet 4.0 for the arrangement", "known_error": "In our tests on nine compounds of Pd, Pt or Ir without moments, none an oxide, fluoride or chloride, HSE06 missed the measured gap by 0.3 eV on average, either way."}, "notes": ["The gap is that of one small arrangement, whose outermost levels may lie on a few atoms, so it can differ in a larger cell.", "In our tests two codes' mixing energies differed by up to 1.3 meV per atom, which here would be 0.08 eV in the interaction parameter.", "Spin–orbit coupling is left out, which may narrow the gap.", "The cell holds a single Ir atom, so it shows an isolated impurity and no clusters.", "The distances are means over each shared site's 6 nearest atoms.", "The formation energy is relative to rhombohedral Bi, fcc Ir and trigonal Te."], "structure": {"cell": {"a": 4.377, "c": 31.321}, "sites": [[{"Bi": 0.958, "Ir": 0.042}, "6c", 0, 0, 0.398], ["Te", "3a", 0, 0, 0], ["Te", "6c", 0, 0, 0.2147]], "relaxed_in": "r²SCAN+rVV10", "starting_structure": "one between the relaxed Bi2Te3 and Ir2Te3, both begun in the structure of Bi2Te3, which is a measured one from the Crystallography Open Database"}, "values": {"band_gap_eV": 0.88, "mixing_energy_meV_per_atom": 5.5, "interaction_parameter_eV_per_shared_site": 0.343, "formation_energy_eV_per_atom": -0.256, "density_g_per_cm3": 7.66, "volume_Å3_per_atom": 34.64, "volume_above_vegards_law_percent": 0.5, "mean_nearest_neighbour_distances_Å": {"Bi–Te": 3.16, "Ir–Te": 2.71}}, "ground_state": {"method": "r²SCAN+rVV10", "program": "dft", "energy_above_hull_meV_per_atom": 14}, "notes_on_the_results": {"notes": ["Among measured and predicted phases the hull is of another form of Bi2Te3 (R-3m), IrTe2 (C2/m) and BiIrTe (P2_13), and lies 9 meV per atom below the end members in this structure, from which the mixing energy is taken.", "Neither end member was found to have moments, and the cell was calculated without spin. Another cell, which was started with parallel spins on Ir, gave a mixing energy of 5.5 meV per atom, at x = 0.0417.", "The structure is the supercell's average, in Bi2Te3's symmetry, and the atoms lie up to 0.50 Å from its sites. A learned potential took the relaxation's first steps, and DFT finished it."]}, "run_times": {"this_property": ["r²SCAN+rVV10 single point, 3 runs (5 atoms): from 4 s (100 k-points) to 9 s (64 k-points, spin-polarised) on 4 vCPUs, summing to 18 s.", "r²SCAN+rVV10 relaxation, 4 runs (5 atoms): from 3 s (64 k-points, 2 steps) to 19 s (338 k-points, 6 steps) on 4 vCPUs, summing to 34 s.", "r²SCAN+rVV10 single point with band energies, 2 runs (5 atoms, 144 k-points): 6 s (bands at 23 k-points) and 8 s (bands at 94 k-points) on 4 vCPUs (AMD EPYC).", "r²SCAN+rVV10+SOC single point with band energies (5 atoms, 100 k-points, bands at 6 k-points): 7 s on 4 vCPUs (AMD EPYC).", "r²SCAN+rVV10+SOC single point with band energies (5 atoms, 100 k-points, with a search for the band edges over many further k-points): 13 s on 16 vCPUs (AMD EPYC).", "The learned potential PET-MAD, first guess at the structure, which DFT may not use (5 atoms): 10 s on 4 vCPUs (Intel Xeon).", "r²SCAN+rVV10 single point, 10 runs: from 6 s (5 atoms, 392 k-points, light settings) to 25 s (5 atoms, 338 k-points, spin-polarised, light settings) on 4 vCPUs (Intel Xeon), summing to 2.2 min.", "r²SCAN+rVV10 single point, 4 runs: from 9 s (10 atoms, 196 k-points, spin-polarised, light settings) to 4.6 min (60 atoms, 48 k-points) on 16 vCPUs, summing to 7.3 min.", "r²SCAN+rVV10 relaxation, 6 runs: from 13 s (5 atoms, 800 k-points, 7 steps) to 25 min (60 atoms, 3×3×3 k-mesh, spin-polarised, 7 steps) on 16 vCPUs (Intel Xeon), summing to 54 min.", "r²SCAN+rVV10 relaxation, 5 runs (5 atoms): from 9 s (121 k-points, 7 steps) to 50 s (100 k-points, spin-polarised, 7 steps) on 4 vCPUs (Intel Xeon), summing to 2.3 min.", "r²SCAN+rVV10 single point with band energies, 3 runs: from 11 s (5 atoms, 400 k-points, bands at 276 k-points) to 2.7 min (60 atoms, 12 k-points, bands at 36 k-points) on 16 vCPUs, summing to 4.6 min.", "The learned potential PET-OMat, relaxations of the shaken end members, with the choice of their supercell (60 atoms): 25 s on 4 vCPUs (Intel Xeon).", "icet and the learned potential PET-OMat, search for a special quasirandom structure, and its relaxation to start DFT from (60 atoms): 27 s on 4 vCPUs (Intel Xeon).", "HSE06 single point, 2 runs (60 atoms, 4 k-points): 3.2 to 4.1 min each on 32 vCPUs (Intel Xeon).", "Together these used 22 vCPU-hours.", "Of these, the runs added for a random alloy's supercell (methods run: r²SCAN+rVV10, a learned potential, HSE06) used 22 vCPU-hours.", "A calculation may also rest on runs that weren't added for it.", "Its runs, timed or not, include those on its pure end members."]}}